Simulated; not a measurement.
{"formula": "Na3Sn2ClF6", "space_group": "R-3c", "property": "Seebeck coefficient against doping and temperature", "of": {"carriers": "holes"}, "method": {"name": "Boltzmann equation at a constant relaxation time, on HSE06's bands with spin–orbit coupling, as our own script fitted them to its levels and r²SCAN's", "program": "The DFT code and BoltzTraP2 26.3.1", "known_error": "In our only tests with gaps over 1 eV in r²SCAN, on three oxides and TiCoSb, whose gaps reach 2.2 eV, it fell short of all 14 measured coefficients, typically by a third. Our checks add no k-points between the lines that a note describes, so a value can occasionally be off by several times what they show, above all where many bands cross near an edge, as in a supercell."}, "notes": ["Each mass is that of one parabolic band with as many holes and the same conductivity or Seebeck coefficient.", "While one sign of carrier conducts, the coefficient depends on how the relaxation time changes with energy, and not on its length. The second set of values has scattering in proportion to the density of states, which in doped crystals missed measurements by more, nearly always falling short, and sometimes had the wrong sign.", "The highest power factor is sought among the dopings of 10¹⁷ to 10²¹ per cm³ that give the coefficient the carriers' own sign, and leave the Fermi level within 0.5 eV of the gap.", "Doping only moves the Fermi level in the static crystal's bands, which is crude at 10²¹ per cm³. Phonon drag and polarons are left out, and whether the crystal can be so doped or so heated isn't calculated.", "The remaining notes are on the crystal's structure and ground state.", "The gap of a halide in r²SCAN is typically 25 to 35% too narrow, by our tests."], "caution": "Some of these results are doubtful; see the notes after them.", "structure": {"cell": {"a": 5.722, "c": 42.993}, "sites": [["Na", "6b", 0, 0, 0], ["Na", "12c", 0, 0, 0.1844], ["Sn", "12c", 0, 0, 0.1081], ["Cl", "6a", 0, 0, 0.25], ["F", "36f", 0.0434, 0.418, 0.3069]], "relaxed_in": "r²SCAN", "starting_structure": "a calculated one from the Materials Cloud three-dimensional crystals database, as copied in the data set Massive Atomic Diversity"}, "values": {"net_doping_per_cm3": [1e+18, 1e+19, 1e+20, 1e+21], "seebeck_coefficient_microvolt_per_K": {"300 K": [682, 483, 286, 97], "600 K": [741, 542, 344, 146], "900 K": [770, 571, 373, 173]}, "seebeck_coefficient_with_scattering_by_density_of_states_microvolt_per_K": {"300 K": [665, 467, 272, 89], "600 K": [727, 529, 331, 134], "900 K": [758, 560, 361, 163]}, "seebeck_coefficient_by_axis_microvolt_per_K": {"a": {"300 K": [682, 484, 286, 97], "600 K": [741, 542, 344, 146], "900 K": [769, 571, 372, 172]}, "c": {"300 K": [null, null, null, null], "600 K": [null, null, null, null], "900 K": [null, null, null, null]}}, "conductivity_over_relaxation_time_1e18_per_ohm_m_s": {"300 K": [0.025, 0.24, 2.4, 24], "600 K": [0.023, 0.23, 2.3, 22], "900 K": [0.021, 0.21, 2.1, 20]}, "conductivity_over_relaxation_time_by_axis_1e18_per_ohm_m_s": {"a": {"300 K": [0.037, 0.37, 3.6, 35], "600 K": [0.034, 0.34, 3.4, 33], "900 K": [0.031, 0.31, 3.1, 30]}, "c": {"300 K": [null, null, null, null], "600 K": [null, null, null, null], "900 K": [null, null, null, null]}}, "fermi_level_below_the_valence_band_top_eV": {"300 K": [-0.14, -0.08, -0.02, 0.07], "600 K": [-0.34, -0.22, -0.09, 0.05], "900 K": [-0.54, -0.36, -0.18, 0.02]}, "conductivity_mass_in_electron_masses": {"300 K": [1.1, 1.1, 1.2, 1.2], "600 K": [1.2, 1.2, 1.2, 1.3], "900 K": [1.3, 1.3, 1.3, 1.4]}, "seebeck_mass_in_electron_masses": {"300 K": [4.3, 4.3, 4.2, 3.5], "600 K": [3.4, 3.4, 3.4, 2.9], "900 K": [2.8, 2.8, 2.8, 2.5]}, "highest_power_factor_over_relaxation_time_1e10_W_per_m_K2_s": {"300 K": 28, "600 K": 49, "900 K": 60}, "doping_at_that_power_factor_per_cm3": {"300 K": 4e+20, "600 K": 7e+20, "900 K": 9e+20}, "seebeck_coefficient_at_that_power_factor_microvolt_per_K": {"300 K": 166, "600 K": 176, "900 K": 183}, "gap_of_these_bands_eV": 4.21}, "ground_state": {"method": "r²SCAN", "program": "dft", "energy_above_hull_meV_per_atom": 0, "magnetic_order": "none"}, "notes_on_the_results": {"notes": ["The bands are r²SCAN's, corrected by a fit to HSE06's own levels at 34 k-points. Near the edges the fit misses a point that is left out of it by about 1 meV, on average.", "The bands have a gap of 4.21 eV, against a gap of 3.64 eV in r²SCAN with spin–orbit coupling.", "The sums count the calculated bands' states within 1.2 eV of the band edges, with BoltzTraP2's limit on the Fermi function's argument (fd._FD_XMAX) set to 60. For the second set, our script finds the mean squared velocity at each energy in bins of 0.005 meV, on up to eight randomly shifted k-meshes.", "BoltzTraP2 interpolated the bands from 919 k-points that symmetry leaves distinct, and misses further points near the edges by about 1 meV. The crystal's lattice planes lie up to 14.3 Å apart, so each k-point near a band edge was put on a line of 16 across the zone, at right angles to those planes. As a check, the sums were repeated with lines of half as many, and with a Fourier series that is smoother from one line to the next, each time with other random shifts. That changes the given tables of Seebeck coefficients and conductivities by 3% or less, with a coefficient's size taken as at least 86 μV/K and at most 500. The values along an axis are null wherever it conducts under 2% as well as the best, since the fit's errors of a few meV can exceed the bands' own dispersion along it.", "The values without an axis are for grains of all orientations side by side. It can conduct under 5% as well along c as it does at best, so the coefficient there is of little use."]}, "run_times": {"this_property": ["r²SCAN+SOC single point with band energies, 7 runs (24 atoms, 32 k-points): from 12 s (bands at 10 k-points) to 84 s (bands at 49 k-points) on 16 vCPUs (AMD EPYC), summing to 3.8 min.", "Gaussian-process model of a hybrid's correction to the bands, 3 runs: 1 to 2 s each on 4 vCPUs (AMD EPYC), summing to 4 s.", "HSE06+SOC single point with band energies, 5 runs (24 atoms, 16 k-points, bands at 6 k-points, light settings): 80 s to 3.2 min each on 32 vCPUs, summing to 10 min.", "r²SCAN+SOC single point with band energies, 10 runs (24 atoms, 32 k-points): from 56 s (bands at 74 k-points) to 3.3 min (bands at 75 k-points) on 16 vCPUs (Intel Xeon), summing to 18 min.", "BoltzTraP2, band interpolation and Boltzmann transport, 3 runs (24 atoms, 8 bands): from 16 s (467 irreducible k-points) to 24 s (919 irreducible k-points) on 4 vCPUs (AMD EPYC), summing to 63 s.", "Together these used 11 vCPU-hours."]}}